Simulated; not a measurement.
{"formula": "Fe2Pt8Zn", "space_group": "C2/m", "property": "orbital make-up of the electronic states", "method": {"name": "r²SCAN, with Löwdin's projections of the states", "program": "our DFT code", "known_error": "In our tests on 61 crystals, our DFT code and VASP agreed within 0.05 eV on a centre and 1 point on a share nine times in ten, but another choice of orbitals often changes a share by 10 to 60% of itself, and typically moves a centre by 0.1 eV, or by 0.3 for an early metal's d and 0.7 for a metal's p."}, "notes": ["Our DFT code projects the states on free atoms' orbitals, made orthogonal by Löwdin's method, and our own script averages over energy, so counts and shares are approximate.", "A shell's centre is the mean energy of the middle 80% of its filled states, over all its element's atoms, and its marks are the means around their 10% and 90% points. Its count includes its share of the bonds, so a formally empty shell has one too.", "In our tests against measurement (in arXiv:1505.05245 and arXiv:2007.11150), r²SCAN put the d states of Zn and Cd 1.6 to 3.2 eV too high.", "Energies are from the Fermi level, and states are counted down to −12 eV, or −17 for Zn 3d. A shell may have gaps between its marks, so its centre is a mean and needn't be a level. Weight in a distant band can pull a mark far out, and the centre too.", "Densities of states are of both spins, and are converged to about 5%, except beside narrow peaks and in dips. Those at the Fermi level are averaged over about 0.1 eV, so beside a steep edge they take in its tail.", "The rest of the states lies in shells that aren't named, such as most elements' outer s, or in no orbital, as between the atoms. Most metals' empty p shells aren't projected on, so their neighbours' counts and shares take in part of that weight.", "These states are calculated without spin–orbit coupling, which would split Pt 5d.", "The remaining notes are on the crystal's structure and ground state.", "r²SCAN puts the magnetic metals Cr, Fe and Co too low in energy beside many of their compounds, so one that has been made can seem unstable, most of all where that element is among its competing phases.", "r²SCAN can give a metal moments that are too large, or that the real one lacks, and can choose the wrong order."], "values": {"filled_shells": {"Fe 3d": {"electrons_per_atom": 6.4, "centre_eV": -3.9, "lower_mark_eV": -6.0, "upper_mark_eV": -1.2}, "Pt 5d": {"electrons_per_atom": 9.0, "centre_eV": -3.5, "lower_mark_eV": -6.1, "upper_mark_eV": -1.0}, "Zn 3d": {"electrons_per_atom": 10.0, "centre_eV": -7.3, "lower_mark_eV": -7.6, "upper_mark_eV": -6.0}}, "states_at_the_fermi_level_per_eV_per_atom": 0.64, "mean_states_per_eV_per_atom_in_ranges_from_the_fermi_level": {"−1.5 to 0 eV": 0.93, "−0.3 to 0 eV": 0.67, "0 to 0.3 eV": 0.62, "0 to 1.5 eV": 0.73}, "shares_at_the_fermi_level_percent": {"Pt 5d": 65, "Fe 3d": 21, "the rest": 14}, "states_at_the_fermi_level_per_eV_per_atom_of_its_element": {"Fe 3d": 0.75, "Pt 5d": 0.57, "Zn 3d": 0.008}}, "structure": {"cell": {"a": 13.86, "b": 3.927, "c": 6.182, "beta": 105.85}, "sites": [["Fe", "4i", 0.2742, 0, 0.3513], ["Pt", "4i", 0.0992, 0, 0.46], ["Pt", "4i", 0.1803, 0, 0.9192], ["Pt", "4i", 0.357, 0, 0.8004], ["Pt", "4i", 0.4537, 0, 0.2731], ["Zn", "2a", 0, 0, 0]], "relaxed_in": "r²SCAN", "starting_structure": "a calculated one from the Alexandria database"}, "ground_state": {"method": "r²SCAN", "program": "our DFT code", "energy_above_hull_meV_per_atom": 55, "magnetic_order": "ferromagnetic"}, "notes_on_the_results": {"notes": ["Within 1.5 eV of the Fermi level the density of states, per eV and atom and averaged over about 0.1 eV, is highest (1.29) at the lower end of that range. Within 1.5 eV of the Fermi level it is lowest (0.51) at the upper end of that range."]}, "run_times": {"this_property": ["Our DFT code, r²SCAN single point with density of states (11 atoms, 600 k-points, 3,179-point k-mesh for the density of states, spin-polarised): 2.4 min on 16 vCPUs (AMD EPYC)."]}}